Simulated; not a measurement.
{"formula": "Y12Co6Ga", "space_group": "Im-3", "property": "relaxed structure and formation energy", "method": {"name": "r²SCAN", "program": "dft", "known_error": "On magnetic metals in our tests, it missed measured formation enthalpies by 0.08 eV per atom and volumes by 2% on average. Its competing phases and elements may have used any of our builds. Put on one zero, their energies agreed within 0.13 meV per atom in nine of ten, but about one magnetic run in fifty ended in another state."}, "notes": ["A learned potential took the relaxation's first steps, and DFT finished it. No distortion of lower symmetry was looked for, except any that an order of spins or orbitals brings, so the crystal may be unstable against one.", "The hull is built from a list of measured and predicted phases of these elements, in the same method. Most of those were relaxed by a learned potential and then loosely by DFT, which in a few left the potential's cell as it was.", "In our tests the cohesive energies of 22 transition metals missed by 0.4 eV per atom on average, and a compound carries its elements' errors in proportion.", "The states at the Fermi level are averaged over about 0.1 eV.", "The formation energy is relative to hcp Y (ferromagnetic in r²SCAN, unlike the real metal; the moments lower that metal by about 40 meV per Y atom), ferromagnetic fcc Co (lower in r²SCAN than its usual form) and α-Ga.", "Our list of phases has no other structure of this formula, so none was compared.", "r²SCAN puts the magnetic metals Cr, Fe and Co too low in energy beside many of their compounds, so one that has been made can seem unstable, most of all where that element is among its competing phases. In our tests, the formation energies of CoSb, Co₂P, Zr₂Co, HfCo₂, FeGe, FeSi and Cr₃Si lay about 0.1 to 0.2 eV per atom above measured ones, but those of Pt's alloys with Cr or Fe (CrPt₃, FePt, FePt₃ and Fe₃Pt) lay about as far below.", "r²SCAN can give a metal moments that are too large, or that the real one lacks, and can choose the wrong order."], "structure": {"cell": {"a": 9.683}, "sites": [["Y", "24g", 0, 0.1907, 0.2998], ["Co", "12e", 0.1118, 0, 0.5], ["Ga", "2a", 0, 0, 0]], "relaxed_in": "r²SCAN", "before_relaxation": {"source": "a calculated one from the Alexandria database", "space_group": "Im-3", "cell": {"a": 9.649}, "sites": [["Y", "24g", 0, 0.1932, 0.3003], ["Co", "12e", 0.1128, 0, 0.5], ["Ga", "2a", 0, 0, 0]]}}, "values": {"formation_energy_eV_per_atom": -0.132, "energy_above_hull_meV_per_atom": 29, "cohesive_energy_eV_per_atom": 4.38, "band_gap_eV": 0.0, "states_at_fermi_level_per_eV_per_atom": 0.71, "unenhanced_sommerfeld_coefficient_mJ_per_K2_per_mol_of_atoms": 1.66, "density_g_per_cm3": 5.45, "volume_Å3_per_atom": 23.89, "magnetic_order": "ferrimagnetic", "kind_of_order_is_decided_in_this_method": true, "net_moment_μB_per_formula_unit": 1.08, "dimensions_of_bonding": 3, "is_polar": false, "nearest_neighbours_Å": {"Co–Co": 2.17, "Y–Co": 2.72, "Y–Ga": 3.44}, "neighbours": {"Y": "4 Co (1 at 2.72, 2 at 2.89 and 1 at 3.50 Å), 1 Ga at 3.44 Å and 9 Y (4 at 3.57, 4 at 3.60 and 1 at 3.69 Å)", "Co": "1 Co at 2.17 Å and 8 Y (2 at 2.72, 4 at 2.89 and 2 at 3.50 Å)", "Ga": "12 Y at 3.44 Å [icosahedron]"}, "lowest_mixture_of_other_formulas": [{"formula": "YCo", "space_group": "R-3m", "share_of_atoms": 0.597, "formation_energy_eV_per_atom": -0.116, "structure_is_from": "the Materials Project"}, {"formula": "Y8CoGa3", "space_group": "P6_3mc", "share_of_atoms": 0.21, "formation_energy_eV_per_atom": -0.436, "structure_is_by_analogy": true}, {"formula": "Y", "share_of_atoms": 0.193}], "energy_above_that_mixture_meV_per_atom": 29}, "notes_on_the_results": {"notes": ["The relaxed crystal is itself among the listed phases, one from Alexandria."]}, "run_times": {"relaxation_and_ground_state": ["The learned potential PET-OMat, first guess at the structure, which DFT may not use (19 atoms): 12 s on 4 vCPUs (AMD EPYC).", "r²SCAN single point, 2 runs (19 atoms): 18 s (5×5×5 k-mesh, light settings) and 20 s (3×3×3 k-mesh, spin-polarised) on 4 vCPUs (AMD EPYC).", "r²SCAN single point, 9 runs (spin-polarised): from 12 s (19 atoms, 108 k-points, light settings) to 1.7 min (19 atoms, 5×5×5 k-mesh, light settings) on 16 vCPUs (AMD EPYC), summing to 6.1 min.", "r²SCAN relaxation, 2 runs (spin-polarised, 5 steps): 16 s (19 atoms, 5×5×5 k-mesh) and 78 s (38 atoms, 54 k-points) on 16 vCPUs (AMD EPYC).", "r²SCAN single point with band energies, 3 runs (19 atoms, 6×6×6 k-mesh, spin-polarised): from 26 s (bands at 21 k-points) to 27 s (bands at 45 k-points) on 16 vCPUs (AMD EPYC), summing to 80 s.", "Together these used 2.5 vCPU-hours."]}}